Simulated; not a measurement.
{"guest": "Hf", "face": "Pt(111)", "about": "Hf in place of Pt, from the face inwards. That bears on whether it gathers at the face of a growing film of Pt, or is buried in it.", "method": "Plane-wave PAW DFT in VASP 6.6.1, with its usual datasets at 450 eV. rev-vdW-DF2 made the structures, from the proposals of the learned potential PET-MAD. RPBE, BEEF-vdW and r²SCAN+rVV10 are single points on those, with all lengths scaled to each one's own lattice. The face is an ideal one, in a small cell with no other defect, and energies are electronic unless they say otherwise. The slab is Pt42, 11.4 Å thick with its lowest 14 atoms held, in a cell of 0.47 nm² by 24.9 Å. Its k-mesh is 3×3 for structures and 5×5 for energies, which are extrapolated from a Gaussian smearing of 0.2 eV, and have a dipole correction. The slab's runs have no spin, and each state was tested for a magnet from one start in rev-vdW-DF2. Against rev-vdW-DF2's, lengths are +1.0% in RPBE, +1.1% in BEEF-vdW, -0.4% in r²SCAN+rVV10. The guest is counted from solid Hf, and the atom that it replaces from solid Pt.", "search": "One Pt atom was replaced in each of 3 of its planes. At each site, PET-MAD relaxed 32 starts up to 1.5 Å off the site, and DFT the lowest one or two that stayed within 2.4 Å of it and left the other atoms on theirs. Any structure in which whole planes of the film had slid was set aside, even if lower, since these values are for the unfaulted film. The guest may be lower between the atoms, on top of the face, or where a neighbour has filled the site, none of which is sought here, and nor is any barrier.", "known_errors": ["Our check against measurements, mostly quoted ones, had only lone atoms in pure metals, with no halogen and only two on a lattice site. It added the interstitials' zero-point energies. For the deepest H's energy against the enthalpy of solution in the bulk, in 14 cases (H), rev-vdW-DF2 was off by a mean 0.11 eV (24% of their mean size), and by 21% in the changes between them, which met our mark. The first figure is 42% in RPBE, 52% in BEEF-vdW and 23% in r²SCAN+rVV10. For the face's state against the deepest, beside the enthalpy of segregation, in 15 cases (C, S, Si and H), rev-vdW-DF2 was off by a mean 0.29 eV (23% of their mean size), and by 56% in the changes between them, which missed our mark. The first figure is 25% in RPBE, 25% in BEEF-vdW and 30% in r²SCAN+rVV10. Those on a lattice site were off by 0.70 eV (50%) and 0.75 eV (79%), against measurements that we had marked beforehand as weak.", "In random samples, the differences between a case's states and tops moved by a mean 0.01 eV (1% of their mean size) and at most 0.10 eV, in 174 cases, with two more k-points each way in rev-vdW-DF2. Lone atoms' formation energies then moved by a mean 0.01 eV (1% of their mean size) and at most 0.14 eV, in 171 cases. The Bader charges' grid wasn't tested.", "Our DFT code, a second code with its own datasets, differed on the energies between states and tops by a mean 0.02 eV (1% of their mean size) and at most 0.14 eV, in 122 cases, and in r²SCAN+rVV10 by a mean 0.02 eV (1% of their mean size) and at most 0.15 eV, in 122 cases. It didn't repeat the formation energies.", "On lattice sites, a larger slab moved those differences in rev-vdW-DF2 by a mean 0.11 eV (13% of their mean size) and at most 0.53 eV, in 18 cases, and the formation energies by a mean 0.09 eV (5% of their mean size) and at most 0.59 eV, in 20 cases.", "Between the atoms, a larger slab moved those differences in rev-vdW-DF2 by a mean 0.08 eV (4% of their mean size) and at most 0.37 eV, in 9 cases, and the formation energies by a mean 0.05 eV (4% of their mean size) and at most 0.20 eV, in 9 cases.", "With three times the starts, on the same potential, 1 of 119 states and 1 of 15 tops were new or over 0.05 eV lower."], "sites": [{"site_under_the_outermost_atoms_Å": 0.0, "the_guest_lies": "in the site", "formation_energy_eV": {"rev-vdW-DF2": -3.95, "RPBE": -3.74, "BEEF-vdW": -3.75, "r²SCAN+rVV10": -4.19, "range": "0.45 eV, 12% of their mean size", "signs": "agree"}, "energy_over_that_at_4.6_Å_eV": {"rev-vdW-DF2": 0.66, "RPBE": 0.76, "BEEF-vdW": 0.78, "r²SCAN+rVV10": 0.74, "range": "0.12 eV, 16% of their mean size", "signs": "agree"}, "in_rev-vdW-DF2": {"move_off_the_site_Å": 0.01, "height_over_the_clean_face's_outermost_atoms_Å": 0.01, "nearest_neighbours_Å": {"Pt": [2.76, 2.76, 2.76, 2.78, 2.78, 2.78, 2.79, 2.79, 2.79]}, "bader_charge_e": 1.77, "largest_move_of_a_film_atom_Å": 0.07, "it_and_its_neighbours_Å": "Hf 0.00 0.00 0.01; Pt 0.52 -1.52 -2.24; Pt -1.57 0.31 -2.24; Pt 1.05 1.21 -2.24; Pt -2.64 -0.88 0.03; Pt 0.55 2.73 0.03; Pt 2.08 -1.84 0.03; Pt -2.07 1.87 0.02; Pt -0.58 -2.73 0.01; Pt 2.66 0.86 0.01"}}, {"site_under_the_outermost_atoms_Å": 2.3, "the_guest_lies": "in the site", "formation_energy_eV": {"rev-vdW-DF2": -5.04, "RPBE": -4.92, "BEEF-vdW": -4.92, "r²SCAN+rVV10": -5.37, "range": "0.45 eV, 9% of their mean size", "signs": "agree"}, "energy_over_that_at_4.6_Å_eV": {"rev-vdW-DF2": -0.43, "RPBE": -0.42, "BEEF-vdW": -0.39, "r²SCAN+rVV10": -0.45, "range": "0.06 eV, 14% of their mean size", "signs": "agree"}, "in_rev-vdW-DF2": {"move_off_the_site_Å": 0.15, "height_over_the_clean_face's_outermost_atoms_Å": -2.16, "nearest_neighbours_Å": {"Pt": [2.75, 2.75, 2.75, 2.77, 2.77, 2.77, 2.79, 2.79, 2.79, 2.86, 2.87, 2.87]}, "bader_charge_e": 1.83, "largest_move_of_a_film_atom_Å": 0.07, "it_and_its_neighbours_Å": "Hf 0.00 0.00 -2.16; Pt -0.52 1.52 0.07; Pt -1.06 -1.21 0.07; Pt 1.58 -0.31 0.07; Pt 0.56 2.71 -2.30; Pt 2.07 -1.84 -2.30; Pt -2.63 -0.87 -2.30; Pt -0.58 -2.73 -2.29; Pt -2.07 1.87 -2.29; Pt 2.65 0.86 -2.29; Pt 0.51 -1.51 -4.54; Pt -1.56 0.32 -4.54; Pt 1.05 1.20 -4.54"}}, {"site_under_the_outermost_atoms_Å": 4.6, "the_guest_lies": "in the site", "formation_energy_eV": {"rev-vdW-DF2": -4.62, "RPBE": -4.5, "BEEF-vdW": -4.53, "r²SCAN+rVV10": -4.92, "range": "0.42 eV, 9% of their mean size", "signs": "agree"}, "in_rev-vdW-DF2": {"move_off_the_site_Å": 0.05, "height_over_the_clean_face's_outermost_atoms_Å": -4.53, "nearest_neighbours_Å": {"Pt": [2.76, 2.76, 2.76, 2.78, 2.78, 2.78, 2.78, 2.78, 2.78, 2.8, 2.8, 2.8]}, "bader_charge_e": 1.8, "largest_move_of_a_film_atom_Å": 0.07, "it_and_its_neighbours_Å": "Hf 0.00 0.00 -4.53; Pt -1.06 -1.22 -2.29; Pt 1.59 -0.31 -2.29; Pt -0.52 1.53 -2.29; Pt -2.08 1.85 -4.56; Pt -0.56 -2.72 -4.56; Pt 2.64 0.88 -4.56; Pt -2.64 -0.88 -4.56; Pt 0.56 2.72 -4.56; Pt 2.08 -1.85 -4.56; Pt 1.05 1.20 -6.82; Pt 0.52 -1.51 -6.82; Pt -1.57 0.31 -6.82"}}], "run_times": ["rev-vdW-DF2 single points on a crystal at several volumes in VASP, 2 runs (1 to 2 atoms): 280 to 353 s each on 16 vCPUs (Intel Xeon).", "RPBE single points on a crystal at several volumes in VASP, 2 runs (1 to 2 atoms): 21 to 37 s each on 16 vCPUs (AMD EPYC).", "BEEF-vdW single points on a crystal at several volumes in VASP, 2 runs (1 to 2 atoms): 448 to 467 s each on 16 vCPUs (AMD EPYC).", "r²SCAN+rVV10 single points on a crystal at several volumes in VASP, 2 runs (1 to 2 atoms): 132 to 334 s each on 16 vCPUs (AMD EPYC, Intel Xeon).", "a search with the learned potential PET-MAD, 4 runs (42 atoms): 33 to 51 s each on 16 vCPUs (AMD EPYC).", "rev-vdW-DF2 relaxation of a slab in VASP, with the learned potential PET-MAD choosing the steps, 5 runs (42 atoms): 363 to 636 s each on 16 vCPUs (AMD EPYC).", "rev-vdW-DF2 single point on a slab in VASP, with Bader's charges by critic2, 4 runs (42 atoms): 338 to 600 s each on 16 vCPUs (AMD EPYC, Intel Xeon).", "RPBE, BEEF-vdW and r²SCAN+rVV10 single points on a slab in VASP, 4 runs (42 atoms): 1,769 to 3,061 s each on 16 vCPUs (AMD EPYC, Intel Xeon).", "rev-vdW-DF2 test for spin in VASP, 4 runs (42 atoms): 726 to 3,054 s each on 16 vCPUs (AMD EPYC, Intel Xeon)."]}